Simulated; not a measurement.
{"formula": "V4CrFe", "space_group": "P4/mmm", "property": "Bader charges", "method": {"name": "r²SCAN, with Bader's analysis of the density", "program": "our DFT code", "known_error": "In our tests on over 100 crystals, our DFT code's and VASP's mean charges of an element differed by 0.01 e in the median, and by about 0.3 e at most, in perchlorates, where our DFT code's match a calculation with all the electrons."}, "notes": ["Sites are numbered by element in the order of the structure's list, and are given only where an element's atoms differ by 0.05 e or more.", "A Bader charge is not an oxidation state: in a salt it's usually smaller, and in an alloy it also counts how the atoms share the space.", "Our own script averages the atoms' charges, and gives any maximum of the density on a bond between two like atoms of a non-metal or metalloid to those atoms.", "Electrons between the atoms, as in an electride, count as an atom's unless the density has a maximum there.", "The remaining notes are on the crystal's structure and ground state.", "r²SCAN puts the magnetic metals Cr, Fe and Co too low in energy beside many of their compounds, so one that has been made can seem unstable, most of all where that element is among its competing phases.", "r²SCAN can give a metal moments that are too large, or that the real one lacks, and can choose the wrong order."], "caution": "The crystal's structure or ground state is in some doubt; see the notes after the results.", "values": {"mean_charges_e": {"V": 0.36, "Cr": -0.49, "Fe": -0.93}, "charges_of_unlike_sites_e": {"V1": 0.41, "V2": 0.3}, "mean_basin_volumes_Å3": {"V": 11.8, "Cr": 13.7, "Fe": 14.7}}, "structure": {"cell": {"a": 2.927, "c": 8.83}, "sites": [["V", "2g", 0, 0, 0.3371], ["V", "2h", 0.5, 0.5, 0.1621], ["Cr", "1a", 0, 0, 0], ["Fe", "1d", 0.5, 0.5, 0.5]], "relaxed_in": "r²SCAN", "starting_structure": "a calculated one from the Alexandria database"}, "ground_state": {"method": "r²SCAN", "program": "our DFT code", "energy_above_hull_meV_per_atom": 8, "magnetic_order": "ferrimagnetic", "kind_of_order_is_decided_in_this_method": false}, "notes_on_the_results": {"notes": ["The remaining notes are on the crystal's structure and ground state.", "Another structure of this formula, one built by analogy with a form of V₄MnFe, in space group C2/m, lies 7 meV per atom below the crystal."]}, "run_times": {"this_property": ["Our DFT code, r²SCAN single point with Bader charges (6 atoms, 1,152 k-points, spin-polarised): 94 s on 4 vCPUs (AMD EPYC)."]}}